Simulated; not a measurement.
{"formula": "CaMg2PtAl3Ge2", "space_group": "Amm2", "property": "relaxed structure and formation energy", "method": {"name": "r²SCAN", "program": "dft", "known_error": "On alloys and other crystals with few anions or none in our tests, it missed measured formation enthalpies by 0.05 eV per atom and volumes by 1.5% on average. Its competing phases and elements may have used any of our builds. Put on one zero, their energies agreed within 0.13 meV per atom in nine of ten, but about one magnetic run in fifty ended in another state."}, "notes": ["A learned potential took the relaxation's first steps, and DFT finished it. No distortion of lower symmetry was looked for, except any that an order of spins or orbitals brings, so the crystal may be unstable against one.", "The values with spin–orbit coupling rest on a further run, with no atom moved. All the others leave it out.", "The hull is built from a list of measured and predicted phases of these elements, in the same method. Most of those were relaxed by a learned potential and then loosely by DFT, which in a few left the potential's cell as it was.", "In our tests the cohesive energies of 22 transition metals missed by 0.4 eV per atom on average, and a compound carries its elements' errors in proportion.", "The states at the Fermi level are averaged over about 0.1 eV.", "A label such as Al1 counts that element's sites, in the structure's order.", "Our list of phases has no other structure of this formula, so none was compared."], "structure": {"cell": {"a": 4.125, "b": 11.869, "c": 6.744}, "sites": [["Ca", "2a", 0, 0, 0], ["Mg", "4d", 0, 0.2036, 0.3747], ["Pt", "2a", 0, 0, 0.5581], ["Al", "2b", 0.5, 0, 0.335], ["Al", "4e", 0.5, 0.1194, 0.6892], ["Ge", "4e", 0.5, 0.1733, 0.0705]], "relaxed_in": "r²SCAN", "before_relaxation": {"source": "a calculated one from the Open Quantum Materials Database", "space_group": "Amm2", "cell": {"a": 4.141, "b": 11.958, "c": 6.78}, "sites": [["Ca", "2a", 0, 0, 0], ["Mg", "4d", 0, 0.2036, 0.3744], ["Pt", "2a", 0, 0, 0.5584], ["Al", "2b", 0.5, 0, 0.3344], ["Al", "4e", 0.5, 0.1191, 0.6901], ["Ge", "4e", 0.5, 0.1735, 0.0711]]}}, "values": {"formation_energy_eV_per_atom": -0.612, "energy_above_hull_meV_per_atom": 39, "cohesive_energy_eV_per_atom": 3.91, "band_gap_eV": 0.0, "states_at_fermi_level_per_eV_per_atom": 0.24, "unenhanced_sommerfeld_coefficient_mJ_per_K2_per_mol_of_atoms": 0.57, "density_g_per_cm3": 5.13, "volume_Å3_per_atom": 18.34, "magnetic_order": "none", "formation_energy_with_spin_orbit_eV_per_atom": -0.609, "band_gap_with_spin_orbit_eV": 0.0, "states_at_fermi_level_with_spin_orbit_per_eV_per_atom": 0.25, "dimensions_of_bonding": 3, "is_polar": true, "nearest_neighbours_Å": {"Pt–Al": 2.55, "Al–Ge": 2.59, "Mg–Pt": 2.71, "Ca–Ge": 2.95}, "neighbours": {"Ca": "4 Ge at 2.95 Å, 1 Pt at 2.98 Å, 6 Al (2 at 3.06 and 4 at 3.26 Å) and 4 Mg (2 at 3.50 and 2 at 3.62 Å)", "Mg": "1 Pt at 2.71 Å, 4 Ge (2 at 2.85 and 2 at 2.93 Å), 6 Al (2 at 3.12, 2 at 3.19 and 2 at 3.20 Å), 2 Ca at 3.50 and 3.62 Å and 2 Mg at 3.55 Å", "Pt": "6 Al (2 at 2.55 and 4 at 2.65 Å), 2 Mg at 2.71 Å and 1 Ca at 2.98 Å", "Al1": "2 Pt at 2.55 Å, 2 Ge at 2.72 Å, 2 Al at 2.78 Å, 2 Ca at 3.06 Å and 4 Mg at 3.19 Å", "Al2": "2 Ge at 2.59 and 2.65 Å, 2 Pt at 2.65 Å, 2 Al at 2.78 and 2.83 Å, 4 Mg (2 at 3.12 and 2 at 3.20 Å) and 2 Ca at 3.26 Å", "Ge": "3 Al (1 at 2.59, 1 at 2.65 and 1 at 2.72 Å), 4 Mg (2 at 2.85 and 2 at 2.93 Å) and 2 Ca at 2.95 Å"}, "shortest_distances_of_other_pairs_Å": {"Ge–Ge": 3.83}, "lowest_mixture_of_other_formulas": [{"formula": "CaPtAl4Ge2", "space_group": "R-3m", "share_of_atoms": 0.342, "formation_energy_eV_per_atom": -0.675, "structure_is_by_analogy": true}, {"formula": "Mg2Ge", "space_group": "Fm-3m", "share_of_atoms": 0.256, "formation_energy_eV_per_atom": -0.351, "structure_is_from": "the Materials Project"}, {"formula": "CaMgGe", "space_group": "Pnma", "share_of_atoms": 0.154, "formation_energy_eV_per_atom": -0.661, "structure_is_from": "the Materials Project"}, {"formula": "PtAl2", "space_group": "Fm-3m", "share_of_atoms": 0.128, "formation_energy_eV_per_atom": -0.966, "structure_is_from": "the Materials Project"}, {"formula": "Ca2Pt3Al9", "space_group": "Cmcm", "share_of_atoms": 0.12, "formation_energy_eV_per_atom": -0.869}], "energy_above_that_mixture_meV_per_atom": 39}, "notes_on_the_results": {"notes": ["The formation energy is relative to fcc Ca, hcp Mg, fcc Pt, fcc Al and diamond Ge.", "No moments survive from a start with parallel spins."]}, "run_times": {"relaxation_and_ground_state": ["The learned potential PET-MAD, first guess at the structure, which DFT may not use (9 atoms): 10 s on 4 vCPUs (AMD EPYC).", "r²SCAN single point, 4 runs (9 atoms): from 14 s (60 k-points, spin-polarised) to 26 s (540 k-points) on 4 vCPUs, summing to 73 s.", "r²SCAN relaxation, 2 runs (9 atoms): 15 s (240 k-points, 6 steps) and 17 s (540 k-points, 4 steps) on 16 vCPUs (AMD EPYC).", "r²SCAN single point with band energies (9 atoms, 288 k-points, bands at 215 k-points): 11 s on 16 vCPUs (AMD EPYC).", "r²SCAN single point with density of states (9 atoms, 175 k-points, 1,400-point k-mesh for the density of states): 10 s on 16 vCPUs (AMD EPYC).", "r²SCAN+SOC single point with density of states (9 atoms, 175 k-points, 1,400-point k-mesh for the density of states): 43 s on 16 vCPUs (AMD EPYC).", "Together these used 31 vCPU-minutes."]}}